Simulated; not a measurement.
{"formula": "La2ZrNi9", "space_group": "R-3m", "property": "Bader charges", "method": {"name": "r²SCAN, with Bader's analysis of the density", "program": "our DFT code", "known_error": "In our tests on over 100 crystals, our DFT code's and VASP's mean charges of an element differed by 0.01 e in the median, and by about 0.3 e at most, in perchlorates, where our DFT code's match a calculation with all the electrons."}, "notes": ["Sites are numbered by element in the order of the structure's list, and are given only where an element's atoms differ by 0.05 e or more.", "A Bader charge is not an oxidation state: in a salt it's usually smaller, and in an alloy it also counts how the atoms share the space.", "Our own script averages the atoms' charges, and gives any maximum of the density on a bond between two like atoms of a non-metal or metalloid to those atoms.", "Electrons between the atoms, as in an electride, count as an atom's unless the density has a maximum there."], "values": {"mean_charges_e": {"La": 1.12, "Zr": 1.69, "Ni": -0.44}, "charges_of_unlike_sites_e": {"Ni1": -0.55, "Ni2": -0.38, "Ni3": -0.44}, "mean_basin_volumes_Å3": {"La": 19.1, "Zr": 14.4, "Ni": 13.3}}, "structure": {"cell": {"a": 4.864, "c": 25.154}, "sites": [["La", "6c", 0, 0, 0.1363], ["Zr", "3a", 0, 0, 0], ["Ni", "3b", 0, 0, 0.5], ["Ni", "6c", 0, 0, 0.3329], ["Ni", "18h", 0.166, 0.834, 0.4108]], "relaxed_in": "r²SCAN", "starting_structure": "a calculated one from the Alexandria database"}, "ground_state": {"method": "r²SCAN", "program": "our DFT code", "energy_above_hull_meV_per_atom": 73, "magnetic_order": "none"}, "run_times": {"this_property": ["Our DFT code, r²SCAN single point with Bader charges (12 atoms, 500 k-points): 55 s on 4 vCPUs (Intel Xeon)."]}}